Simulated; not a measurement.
{"guest": "W", "face": "PtSi(011)", "about": "W in place of Si, from the face inwards. That bears on whether it gathers at the face of a growing film of PtSi, or is buried in it. The face was cut from the crystal with a = 5.66, b = 3.63, c = 5.97 Å, with Si outermost.", "method": "Plane-wave PAW DFT in VASP 6.6.1, with its usual datasets at 450 eV. rev-vdW-DF2 made the structures, from the proposals of the learned potential PET-MAD. RPBE, BEEF-vdW and r²SCAN+rVV10 are single points on those, with all lengths scaled to each one's own lattice. The face is an ideal one, in a small cell with no other defect, and energies are electronic unless they say otherwise. The slab is Pt32Si32, 11.3 Å thick with its lowest 20 atoms held, in a cell of 0.79 nm² by 24.9 Å. Its k-mesh is 3×3 for structures and 4×4 shifted for energies, which are extrapolated from a Gaussian smearing of 0.2 eV, and have a dipole correction. The slab's runs have no spin, and each state was tested for a magnet from one start in rev-vdW-DF2. As the clean slab relaxed, an atom moved by 0.34 Å from the ideal cut. Against rev-vdW-DF2's, lengths are +0.7% in RPBE, +0.5% in BEEF-vdW, -0.5% in r²SCAN+rVV10. The guest is counted from solid W, and the atom that it replaces from solid Si, which needn't be in equilibrium with this compound.", "search": "One Si atom was replaced in each of 4 of its planes. At each site, PET-MAD relaxed 32 starts up to 1.5 Å off the site, and DFT the lowest one or two that stayed within 2.4 Å of it and left the other atoms on theirs. Any structure in which whole planes of the film had slid was set aside, even if lower, since these values are for the unfaulted film. The guest may be lower between the atoms, on top of the face, or where a neighbour has filled the site, none of which is sought here, and nor is any barrier.", "known_errors": ["Our check against measurements, mostly quoted ones, had only lone atoms in pure metals, with no halogen and only two on a lattice site. It added the interstitials' zero-point energies. For the deepest H's energy against the enthalpy of solution in the bulk, in 14 cases (H), rev-vdW-DF2 was off by a mean 0.11 eV (24% of their mean size), and by 21% in the changes between them, which met our mark. The first figure is 42% in RPBE, 52% in BEEF-vdW and 23% in r²SCAN+rVV10. For the face's state against the deepest, beside the enthalpy of segregation, in 15 cases (C, S, Si and H), rev-vdW-DF2 was off by a mean 0.29 eV (23% of their mean size), and by 56% in the changes between them, which missed our mark. The first figure is 25% in RPBE, 25% in BEEF-vdW and 30% in r²SCAN+rVV10. Those on a lattice site were off by 0.70 eV (50%) and 0.75 eV (79%), against measurements that we had marked beforehand as weak.", "In random samples, the differences between a case's states and tops moved by a mean 0.01 eV (1% of their mean size) and at most 0.10 eV, in 174 cases, with two more k-points each way in rev-vdW-DF2. Lone atoms' formation energies then moved by a mean 0.01 eV (1% of their mean size) and at most 0.14 eV, in 171 cases. The Bader charges' grid wasn't tested.", "Our DFT code, a second code with its own datasets, differed on the energies between states and tops by a mean 0.02 eV (1% of their mean size) and at most 0.14 eV, in 122 cases, and in r²SCAN+rVV10 by a mean 0.02 eV (1% of their mean size) and at most 0.15 eV, in 122 cases. It didn't repeat the formation energies.", "On lattice sites, a larger slab moved those differences in rev-vdW-DF2 by a mean 0.11 eV (13% of their mean size) and at most 0.53 eV, in 18 cases, and the formation energies by a mean 0.09 eV (5% of their mean size) and at most 0.59 eV, in 20 cases.", "Between the atoms, a larger slab moved those differences in rev-vdW-DF2 by a mean 0.08 eV (4% of their mean size) and at most 0.37 eV, in 9 cases, and the formation energies by a mean 0.05 eV (4% of their mean size) and at most 0.20 eV, in 9 cases.", "With three times the starts, on the same potential, 1 of 119 states and 1 of 15 tops were new or over 0.05 eV lower."], "sites": [{"site_under_the_outermost_atoms_Å": 0.0, "the_guest_lies": "beside or over the vacancy, rather than in it", "formation_energy_eV": {"rev-vdW-DF2": 3.37, "RPBE": 3.11, "BEEF-vdW": 3.11, "r²SCAN+rVV10": 3.57, "range": "0.46 eV, 14% of their mean size", "signs": "agree"}, "energy_over_that_at_5.1_Å_eV": {"rev-vdW-DF2": -0.2, "RPBE": -0.36, "BEEF-vdW": -0.42, "r²SCAN+rVV10": -0.26, "range": "0.22 eV, 71% of their mean size", "signs": "agree"}, "in_rev-vdW-DF2": {"move_off_the_site_Å": 1.63, "height_over_the_clean_face's_outermost_atoms_Å": -1.54, "nearest_neighbours_Å": {"Si": [2.44, 2.5, 2.5, 2.69], "Pt": [2.57, 2.59, 2.65, 2.78, 2.81]}, "bader_charge_e": 0.66, "largest_move_of_a_film_atom_Å": 0.99, "it_and_its_neighbours_Å": "W 0.00 0.00 -1.54; Si -1.02 1.48 -3.18; Si 1.41 -1.44 -3.02; Si 1.67 1.86 -1.54; Pt -2.25 0.11 -0.31; Pt 0.73 -2.34 -0.68; Pt -0.77 2.45 -0.86; Si -1.63 -2.13 -1.75; Pt 2.71 -0.37 -1.06; Pt -0.96 -0.95 -4.00"}}, {"site_under_the_outermost_atoms_Å": 1.9, "the_guest_lies": "in the site", "formation_energy_eV": {"rev-vdW-DF2": 3.1, "RPBE": 2.91, "BEEF-vdW": 2.93, "r²SCAN+rVV10": 3.23, "range": "0.32 eV, 11% of their mean size", "signs": "agree"}, "energy_over_that_at_5.1_Å_eV": {"rev-vdW-DF2": -0.47, "RPBE": -0.56, "BEEF-vdW": -0.6, "r²SCAN+rVV10": -0.59, "range": "0.13 eV, 23% of their mean size", "signs": "agree"}, "in_rev-vdW-DF2": {"move_off_the_site_Å": 0.69, "height_over_the_clean_face's_outermost_atoms_Å": -1.96, "nearest_neighbours_Å": {"Si": [2.42, 2.69, 2.85], "Pt": [2.59, 2.69, 2.78, 2.8, 2.81, 2.97]}, "bader_charge_e": 0.76, "largest_move_of_a_film_atom_Å": 1.13, "it_and_its_neighbours_Å": "W 0.00 0.00 -1.96; Si -1.50 -1.20 -0.49; Pt 2.06 1.05 -0.79; Si -0.84 -2.40 -2.83; Pt -0.83 -0.32 -4.50; Pt 0.76 -1.93 -0.11; Pt -0.18 2.67 -1.15; Pt -2.49 0.97 -1.08; Si 2.55 -1.23 -1.61; Pt 0.58 2.16 -3.91"}}, {"site_under_the_outermost_atoms_Å": 3.1, "the_guest_lies": "beside or over the vacancy, rather than in it", "formation_energy_eV": {"rev-vdW-DF2": 3.12, "RPBE": 2.81, "BEEF-vdW": 2.72, "r²SCAN+rVV10": 3.18, "range": "0.46 eV, 16% of their mean size", "signs": "agree"}, "energy_over_that_at_5.1_Å_eV": {"rev-vdW-DF2": -0.45, "RPBE": -0.65, "BEEF-vdW": -0.81, "r²SCAN+rVV10": -0.64, "range": "0.36 eV, 56% of their mean size", "signs": "agree"}, "in_rev-vdW-DF2": {"move_off_the_site_Å": 1.14, "height_over_the_clean_face's_outermost_atoms_Å": -2.15, "nearest_neighbours_Å": {"Si": [2.5, 2.61, 2.64, 2.65], "Pt": [2.6, 2.73, 2.78, 3.0]}, "bader_charge_e": 0.73, "largest_move_of_a_film_atom_Å": 1.37, "it_and_its_neighbours_Å": "W 0.00 0.00 -2.15; Si 0.85 -2.34 -1.92; Pt -0.34 -0.39 0.39; Si -2.50 -0.72 -2.03; Si -0.14 1.87 -0.29; Si 1.88 -0.64 -0.40; Pt -1.74 0.88 -4.07; Pt 2.09 1.63 -1.31; Pt -2.38 1.60 -1.27"}}, {"site_under_the_outermost_atoms_Å": 5.1, "the_guest_lies": "in the site", "formation_energy_eV": {"rev-vdW-DF2": 3.57, "RPBE": 3.47, "BEEF-vdW": 3.53, "r²SCAN+rVV10": 3.82, "range": "0.35 eV, 10% of their mean size", "signs": "agree"}, "in_rev-vdW-DF2": {"move_off_the_site_Å": 0.44, "height_over_the_clean_face's_outermost_atoms_Å": -4.94, "nearest_neighbours_Å": {"Pt": [2.53, 2.55, 2.63, 2.67, 2.68, 3.02], "Si": [2.56, 2.93]}, "bader_charge_e": 0.97, "largest_move_of_a_film_atom_Å": 0.59, "it_and_its_neighbours_Å": "W 0.00 0.00 -4.94; Pt 2.02 -0.86 -3.69; Pt 0.40 0.58 -7.39; Si 0.95 1.46 -3.06; Pt -1.35 2.03 -3.97; Pt -2.49 -0.55 -4.16; Pt -0.39 -2.47 -4.00; Si -0.52 2.62 -6.15; Pt -1.85 -1.22 -7.00"}}], "doubts": ["Some of these results are doubtful; see the notes after them."], "notes_on_the_results": {"doubts": ["The state at 3.1 Å has one of the film's atoms 1.4 Å off its site, so its energy includes that rearrangement."]}, "run_times": ["rev-vdW-DF2 single points on a crystal at several volumes in VASP, 3 runs (1 to 8 atoms): 395 to 790 s each on 16 vCPUs (AMD EPYC).", "RPBE single points on a crystal at several volumes in VASP, 3 runs (1 to 8 atoms): 21 to 208 s each on 16 vCPUs (AMD EPYC).", "BEEF-vdW single points on a crystal at several volumes in VASP, 3 runs (1 to 8 atoms): 228 to 862 s each on 16 vCPUs (AMD EPYC, Intel Xeon).", "r²SCAN+rVV10 single points on a crystal at several volumes in VASP, 3 runs (1 to 8 atoms): 94 to 845 s each on 16 vCPUs (AMD EPYC).", "a search with the learned potential PET-MAD, 5 runs (64 atoms): 52 to 73 s each on 16 vCPUs (AMD EPYC, Intel Xeon).", "rev-vdW-DF2 relaxation of a slab in VASP, with the learned potential PET-MAD choosing the steps, 8 runs (64 atoms): 661 to 1,037 s each on 16 vCPUs (AMD EPYC, Intel Xeon).", "rev-vdW-DF2 single point on a slab in VASP, with Bader's charges by critic2, 5 runs (64 atoms): 338 to 689 s each on 16 vCPUs (AMD EPYC).", "RPBE, BEEF-vdW and r²SCAN+rVV10 single points on a slab in VASP, 5 runs (64 atoms): 1,931 to 2,861 s each on 16 vCPUs (AMD EPYC, Intel Xeon).", "rev-vdW-DF2 test for spin in VASP, 5 runs (64 atoms): 988 to 6,778 s each on 16 vCPUs (AMD EPYC, Intel Xeon)."]}